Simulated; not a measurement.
{"formula": "La4SnGeTe2", "space_group": "P2/m", "property": "optical response and colour of a metal", "method": {"name": "r²SCAN+rVV10", "program": "dft", "known_error": "In our tests on 21 metals, its reflectance near 633 nm missed the measured one by 4 percentage points in the median, but by 19 to 28 in copper, TiN and AuAl₂, and in an earlier test by 38 in VN."}, "notes": ["The spectrum is that of independent particles, without local fields or spin–orbit coupling. The free electrons' damping isn't calculated, but taken as 0.1 eV. The transitions between bands are smeared by 0.1 eV, and their lifetimes, which would smooth peaks and dips, are left out.", "A reflectance is a flat surface's at normal incidence, and the colour is that of its mirror reflection in daylight. They and ε are means over polarisations. The film is free-standing and has that mean ε, and the sunlight is AM1.5G. The sphere is far smaller than the wavelength, and a value for a range is a mean over photon energy.", "r²SCAN+rVV10 misplaces the f levels of La, so the transitions from or to them are unreliable."], "caution": "Some of these results are doubtful; see the notes after them.", "values": {"unscreened_plasma_energy_of_free_electrons_eV": null, "polarisation_of_plasmon_and_onset": "none, as they are those of the mean ε", "lowest_plasmon_eV": null, "interband_onset_eV": null, "reflectance_percent": {"450 nm": 36, "550 nm": 35, "633 nm": 33, "650 nm": 33}, "permittivity_at_633_nm": {"ε1": 7.3, "ε2": 8.4}, "interband_ε2": {"0.5 eV": 18, "0.75 eV": 15, "1 eV": 13, "1.25 eV": 13, "1.5 eV": 12, "2 eV": 8.7, "3 eV": 9.0, "5 eV": 8.4}, "colour_CIELAB": {"L*": 66, "a*": -2, "b*": -1, "C*": 2}, "sunlight_absorbed_by_an_opaque_piece_percent": 62, "daylight_through_a_10_nm_film_percent": 41, "width_of_hyperbolic_range_eV": 0.0, "absorption_of_a_small_sphere_in_water_um2_per_um3": {"400 to 700 nm": 14, "700 to 1350 nm": 6.7}, "mean_interband_ε2_from_800_to_2500_nm": 14}, "structure": {"cell": {"a": 7.911, "b": 4.541, "c": 7.967, "beta": 109.19}, "sites": [["La", "2m", 0.2647, 0, 0.7719], ["La", "2n", 0.2529, 0.5, 0.2346], ["Sn", "1a", 0, 0, 0], ["Ge", "1e", 0.5, 0.5, 0], ["Te", "1f", 0, 0.5, 0.5], ["Te", "1g", 0.5, 0, 0.5]], "relaxed_in": "r²SCAN+rVV10", "starting_structure": "a calculated one from the Alexandria database"}, "ground_state": {"method": "r²SCAN+rVV10", "program": "dft", "energy_above_hull_meV_per_atom": 32, "magnetic_order": "none"}, "notes_on_the_results": {"notes": ["In this method it is a semimetal, whose few free carriers depend on how the Fermi level is smeared. Their plasma energy comes out about 1.1 eV (1.2 at 10° from a, 1.0 along b and 1.0 nearly perpendicular to the ab plane), which is too rough to count as a value, and the plasmon gets none either.", "Up to 8 eV, the mean ε₂ of the transitions between bands has a local peak of 10 at 4.7 eV. It is already over 1 at 0.3 eV, the lowest energy that is looked at, so no onset is given.", "At 633 nm, depending on the polarisation, the reflectance runs from 31 to 37%, a contrast of 7 points by the unrounded values.", "The absorption of a small sphere of it in water has no strong, clear peak between 0.5 and 5 eV, but rises to 55 μm² per μm³ by 5 eV. The sphere's plasmon needs ε₁ near −3.5 and a small ε₂.", "From 5.14 eV to 6.09 eV, ε₁ is negative for one polarisation and positive for another, and that is the widest of several such stretches. But to count as hyperbolic it has to be larger in size than ε₂ in both, and no such range is 0.05 eV wide. Within that stretch it comes nearest at 5.27 eV, where ε is −1.3 + 7.8i perpendicular to the ab plane and 1.2 + 6.7i along b."]}, "run_times": {"this_property": ["r²SCAN+rVV10 single point with independent-particle optics (8 atoms, 240 k-points, 120-point k-mesh for the optics, 174 bands, k·p interpolation between the k-points): 55 s on 16 vCPUs (AMD EPYC)."]}}